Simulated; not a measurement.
{"formula": "Ag3TcBr2F6", "space_group": "C2/m", "property": "band gap", "method": {"name": "HSE06, without phonons or spin–orbit coupling", "program": "dft", "known_error": "In our tests HSE06 and r²SCAN disagreed on which magnets are half-metals, as on Co₂MnSi and Co₂FeSi, and we have no test of one spin's gap against measurement."}, "notes": ["HSE06 exaggerates a metal's splitting of the spins, and can make a half-metal of one that really has no such gap, or no moments.", "The calculation keeps the crystal's symmetry, so it could miss a gap that needs orbitals or charges to order, or atoms to pair.", "Spin–orbit coupling, which is left out, can open a gap in a partly filled 4d or 5d shell.", "The remaining notes are on the crystal's structure and ground state.", "Without a U, r²SCAN can turn an insulating oxide or halide with moments into a metal.", "r²SCAN can give a metal moments that are too large, or that the real one lacks, and can choose the wrong order."], "structure": {"cell": {"a": 13.344, "b": 6.706, "c": 4.805, "beta": 88.8}, "sites": [["Ag", "2a", 0, 0, 0], ["Ag", "4f", 0.25, 0.25, 0.5], ["Tc", "2d", 0, 0.5, 0.5], ["Br", "4i", 0.1887, 0, 0.1382], ["F", "4i", 0.3811, 0, 0.7245], ["F", "8j", 0.0626, 0.2946, 0.7141]], "relaxed_in": "r²SCAN", "starting_structure": "a calculated one from the Alexandria database"}, "values": {"band_gap_eV": 0.0, "gap_of_one_spin_eV": 2.97}, "ground_state": {"method": "r²SCAN", "program": "dft", "energy_above_hull_meV_per_atom": 0, "band_gap_eV": 0.0, "magnetic_order": "ferromagnetic"}, "notes_on_the_results": {"notes": ["It is a half-metal in HSE06: the minority spin has a gap of 2.97 eV, with the Fermi level about 0.1 eV above the gap's lower edge.", "In r²SCAN it isn't a half-metal.", "The remaining notes are on the crystal's structure and ground state.", "The ground state's Fermi level lies about 0.5 eV below a gap of about 1.5 eV, with 1 hole between them for every 12 atoms."]}, "run_times": {"this_property": ["HSE06 single point with band energies, 2 runs (12 atoms, 64 k-points, bands at 10 k-points, spin-polarised): 54 s to 1.8 min each on 16 vCPUs.", "PBEsol+U single point, 6 runs (12 atoms, 15 k-points, spin-polarised): 8 to 11 s each on 4 vCPUs (Intel Xeon), summing to 56 s.", "PBEsol+U search for the lowest filling of the orbitals (12 atoms, 15 k-points, spin-polarised, light settings): 63 s on 4 vCPUs (Intel Xeon).", "Together these used 51 vCPU-minutes."]}}